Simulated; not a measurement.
{"formula": "ZrOs2", "space_group": "P6_3/mmc", "property": "Mössbauer parameters", "of": {"nucleus": "189Os"}, "method": {"name": "r²SCAN", "program": "dft", "known_error": "These runs use's own PAW data, which differ from the ground state's."}, "notes": ["The parameters are for atoms at rest. Velocities are for the γ ray of 36.2 keV. The coupling is eQVzz, for the ground level's tabulated quadrupole moment Q of +860 mb (Stone, IAEA, INDC(NDS)-0833, 2021). A site's number counts its element's sites in the structure's order.", "The isomer shift is against a source of ¹⁸⁹Ir, from the density at the nucleus by a straight line that is fitted to the measured shifts of 5 sites. So few sites, none of them in an alloy, make the known error itself unsure, and three of them are complex ions, which we calculated in salts of our own choice. We haven't compared this nucleus's calculated couplings with measured ones.", "Spin–orbit coupling is left out, which can move the gradients at and beside Os. In our tests it moved some heavy elements' by next to nothing, and Bi's in Bi₂Se₃ by over half."], "caution": "The crystal's structure or ground state is in some doubt; see the notes after the results.", "values": {"sites": {"Os1": {"isomer_shift_mm_per_s": -1.12, "quadrupole_coupling_mm_per_s": -15.66, "Vzz_1e21_V_per_m2": -22.0, "asymmetry": 0, "Vzz_axis": "along c"}, "Os2": {"isomer_shift_mm_per_s": -1.51, "quadrupole_coupling_mm_per_s": -13.82, "Vzz_1e21_V_per_m2": -19.4, "asymmetry": 0.09, "Vzz_axis": "at right angles to c"}}, "mean_isomer_shift_mm_per_s": -1.41}, "structure": {"cell": {"a": 5.197, "c": 8.585}, "sites": [["Zr", "4f", "1/3", "2/3", 0.0672], ["Os", "2a", 0, 0, 0], ["Os", "6h", 0.8277, 0.6554, 0.25]], "relaxed_in": "r²SCAN", "starting_structure": "a measured one from the Crystallography Open Database"}, "ground_state": {"method": "r²SCAN", "program": "dft", "energy_above_hull_meV_per_atom": 0, "magnetic_order": "none"}, "notes_on_the_results": {"notes": ["By Löwdin's projections in the DFT code, Os1's d orbitals hold 6.97 electrons, and dxy + dx²−y² − (dxz + dyz)/2 − dz² is +0.12, with z along the axis of Vzz; Os2's d orbitals hold 6.93 electrons, and dxy + dx²−y² − (dxz + dyz)/2 − dz² is +0.12, with z along the axis of Vzz. These counts move charge from anions to cations, so they compare only between sites with like neighbours, and to about 0.03 electron. A positive imbalance makes Vzz more positive, but uneven p orbitals, which aren't counted, often outweigh it.", "The remaining notes are on the crystal's structure and ground state.", "Learned potentials relaxed some other structures of this formula and put them higher, and DFT didn't calculate them, so one may still be lower."]}, "run_times": {"this_property": ["r²SCAN single point with electric field gradients (12 atoms, 1,152 k-points): 50 s on 4 vCPUs (Intel Xeon).", "r²SCAN single point with electric field gradients on a coarser k-mesh as a check (12 atoms, 600 k-points): 47 s on 4 vCPUs (Intel Xeon).", "r²SCAN single point (12 atoms, 600 k-points): 23 s on 4 vCPUs (AMD EPYC).", "Together these used 8.0 vCPU-minutes."]}}